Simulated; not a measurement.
{"material": "amorphous Ga₀.₉Sn₀.₁O₁.₅₅ on 4H-SiC", "family": "amorphous insulators on GaN and silicon carbide", "design": {"channel": "4H-SiC", "host": "Ga", "guest": "Sn", "share": 0.1, "nitrogen": 0}, "what": "one periodic stack of amorphous Ga₀.₉Sn₀.₁O₁.₅₅ and 4H-SiC(0001), with two interfaces", "formula": "Ga40Sn4C120H24O80Si120", "method": "Quenched from the melt with the learned potential PET-MAD, and partly relaxed in r²SCAN with the channel's inner planes held. The barriers use this stack's line-up, HSE06 edges for the channel, and dielectric-dependent PBE0 edges for the vibrating glass. The channel is two mirrored halves, whose backs are capped with hydrogen and face each other across a gap.", "check_against_measurements": {"summary": "Barriers for holes were compared with 18 photoemission values from three groups, mostly of simple oxides on GaN. A change of insulator within one group's values was 0.63 eV off, against 1.03 eV for predicting no change, but among the metal oxides alone it was hardly better than predicting no change. Barriers for electrons failed the same check (1.6 eV off, no better than no change), and oxynitrides, the interface's own dipole and the other properties are unchecked.", "properties": {"barrier for holes": {"bar": "missed, with an error in a change of 0.63 eV, where 0.5 was allowed and predicting no change gives 1.03", "least_change_taken_as_resolved": "0.65 eV"}}, "failed": {"barrier for electrons": "an error in a change of 1.63 eV, against a bar of 0.50 and 1.60 for predicting no change"}}, "known_limit": "Against 12 measured cases on GaN and SiC, ten of this method's conduction edges were within about 0.8 eV, as often high as low. MgO's was about 3 eV too low, and that of an oxide of Al and Ti 1.5 eV too high. So a change in the barrier for electrons between insulators was no better than predicting none.", "caveats": ["By our own rule, a cell is partly crystallised if its cations' strongest Bragg peak is over half a perfect crystal's. Glassy ones have 0.15 to 0.4 of it, and some lie between.", "The hybrid's gaps of these glasses can miss those of real films by about 2 eV either way. Silica's is 9.9 eV against a measured 8.9 (Afanas'ev and Stesmans, 2000), and MgO's barriers on GaN are 2.3 eV for holes and 0.1 for electrons, against a measured 1.2 and 2.8 (Supardan and colleagues, 2019)."], "quench_ps": 13.8, "partly_crystallised": false, "strongest_bragg_peak_of_the_cations": 0.277, "barriers_ev": {"electrons": -1.62, "holes": 2.821}, "r2scan_gap_at_one_k_point_ev": 0.861, "largest_force_left_ev_angstrom": 0.115, "structure_from_learned_potential": {"lattice_angstrom": [[9.228, 5.328, 0.0], [-9.228, 5.328, 0.0], [0.0, 0.0, 44.883]], "sites_fractional": [["Si", 0.0004, 0.504, 0.6099], ["Si", 0.1652, 0.8345, 0.6109], ["Si", 0.001, 0.0028, 0.6104], ["Si", 0.1613, 0.3358, 0.6098], ["Si", 0.3302, 0.6701, 0.6126], ["Si", 0.3297, 0.1713, 0.6121], ["Si", 0.5012, 0.506, 0.6121], ["Si", 0.6672, 0.8369, 0.6117], ["Si", 0.4997, 0.0033, 0.6112], ["Si", 0.663, 0.3356, 0.6106], ["Si", 0.8348, 0.6715, 0.6102], ["Si", 0.8295, 0.1671, 0.61], ["C", 0.1663, 0.67, 0.5962], ["C", 0.3322, 0.0033, 0.5978], ["C", 0.1641, 0.1695, 0.5962], ["C", 0.332, 0.5032, 0.5978], ["C", 0.4998, 0.8353, 0.5977], ["C", 0.4969, 0.3367, 0.597], ["C", 0.6676, 0.671, 0.5968], ["C", 0.833, 0.0016, 0.5969], ["C", 0.6648, 0.1687, 0.5963], ["C", 0.8324, 0.5033, 0.5969], ["C", 0.0007, 0.8369, 0.5964], ["C", 0.9954, 0.335, 0.5959], ["Si", 0.1669, 0.6673, 0.5546], ["Si", 0.3333, 0.0007, 0.5552], ["Si", 0.1664, 0.1671, 0.5545], ["Si", 0.3334, 0.5008, 0.5553], ["Si", 0.4998, 0.8333, 0.5553], ["Si", 0.499, 0.3339, 0.5551], ["Si", 0.6666, 0.6674, 0.5548], ["Si", 0.8332, 1.0, 0.5547], ["Si", 0.6662, 0.1669, 0.5546], ["Si", 0.8331, 0.5006, 0.5547], ["Si", 0.0002, 0.8339, 0.5545], ["Si", 0.9991, 0.3335, 0.5543], ["C", 0.1667, 0.5, 0.5406], ["C", 0.3333, 0.8333, 0.5406], ["C", 0.1667, 1.0, 0.5406], ["C", 0.3333, 0.3333, 0.5406], ["C", 0.5, 0.6667, 0.5406], ["C", 0.5, 0.1667, 0.5406], ["C", 0.6667, 0.5, 0.5406], ["C", 0.8333, 0.8333, 0.5406], ["C", 0.6667, 1.0, 0.5406], ["C", 0.8333, 0.3333, 0.5406], ["C", 0.0, 0.6667, 0.5406], ["C", 0.0, 0.1667, 0.5406], ["Si", 0.1667, 0.5, 0.4984], ["Si", 0.3333, 0.8333, 0.4984], ["Si", 0.1667, 1.0, 0.4984], ["Si", 0.3333, 0.3333, 0.4984], ["Si", 0.5, 0.6667, 0.4984], ["Si", 0.5, 0.1667, 0.4984], ["Si", 0.6667, 0.5, 0.4984], ["Si", 0.8333, 0.8333, 0.4984], ["Si", 0.6667, 1.0, 0.4984], ["Si", 0.8333, 0.3333, 0.4984], ["Si", 0.0, 0.6667, 0.4984], ["Si", 0.0, 0.1667, 0.4984], ["C", 0.1667, 0.6667, 0.4843], ["C", 0.3333, 0.0, 0.4843], ["C", 0.1667, 0.1667, 0.4843], ["C", 0.3333, 0.5, 0.4843], ["C", 0.5, 0.8333, 0.4843], ["C", 0.5, 0.3333, 0.4843], ["C", 0.6667, 0.6667, 0.4843], ["C", 0.8333, 0.0, 0.4843], ["C", 0.6667, 0.1667, 0.4843], ["C", 0.8333, 0.5, 0.4843], ["C", 0.0, 0.8333, 0.4843], ["C", 0.0, 0.3333, 0.4843], ["Si", 0.1667, 0.6667, 0.4423], ["Si", 0.3333, 0.0, 0.4423], ["Si", 0.1667, 0.1667, 0.4423], ["Si", 0.3333, 0.5, 0.4423], ["Si", 0.5, 0.8333, 0.4423], ["Si", 0.5, 0.3333, 0.4423], ["Si", 0.6667, 0.6667, 0.4423], ["Si", 0.8333, 0.0, 0.4423], ["Si", 0.6667, 0.1667, 0.4423], ["Si", 0.8333, 0.5, 0.4423], ["Si", 0.0, 0.8333, 0.4423], ["Si", 0.0, 0.3333, 0.4423], ["C", 1.0, 0.5, 0.4284], ["C", 0.1667, 0.8333, 0.4284], ["C", 0.0, 0.0, 0.4284], ["C", 0.1667, 0.3333, 0.4284], ["C", 0.3333, 0.6667, 0.4284], ["C", 0.3333, 0.1667, 0.4284], ["C", 0.5, 0.5, 0.4284], ["C", 0.6667, 0.8333, 0.4284], ["C", 0.5, 1.0, 0.4284], ["C", 0.6667, 0.3333, 0.4284], ["C", 0.8333, 0.6667, 0.4284], ["C", 0.8333, 0.1667, 0.4284], ["Si", 1.0, 0.5, 0.3862], ["Si", 0.1667, 0.8333, 0.3862], ["Si", 0.0, 0.0, 0.3862], ["Si", 0.1667, 0.3333, 0.3862], ["Si", 0.3333, 0.6667, 0.3862], ["Si", 0.3333, 0.1667, 0.3862], ["Si", 0.5, 0.5, 0.3862], ["Si", 0.6667, 0.8333, 0.3862], ["Si", 0.5, 1.0, 0.3862], ["Si", 0.6667, 0.3333, 0.3862], ["Si", 0.8333, 0.6667, 0.3862], ["Si", 0.8333, 0.1667, 0.3862], ["C", 0.1667, 0.6667, 0.3721], ["C", 0.3333, 0.0, 0.3721], ["C", 0.1667, 0.1667, 0.3721], ["C", 0.3333, 0.5, 0.3721], ["C", 0.5, 0.8333, 0.3721], ["C", 0.5, 0.3333, 0.3721], ["C", 0.6667, 0.6667, 0.3721], ["C", 0.8333, 0.0, 0.3721], ["C", 0.6667, 0.1667, 0.3721], ["C", 0.8333, 0.5, 0.3721], ["C", 0.0, 0.8333, 0.3721], ["C", 0.0, 0.3333, 0.3721], ["H", 0.1667, 0.6667, 0.3483], ["H", 0.3333, 0.0, 0.3483], ["H", 0.1667, 0.1667, 0.3483], ["H", 0.3333, 0.5, 0.3483], ["H", 0.5, 0.8333, 0.3483], ["H", 0.5, 0.3333, 0.3483], ["H", 0.6667, 0.6667, 0.3483], ["H", 0.8333, 0.0, 0.3483], ["H", 0.6667, 0.1667, 0.3483], ["H", 0.8333, 0.5, 0.3483], ["H", 0.0, 0.8333, 0.3483], ["H", 0.0, 0.3333, 0.3483], ["Si", 0.0012, 0.5035, 0.001], ["Si", 0.1665, 0.8354, 0.0001], ["Si", 0.0001, 0.0031, 0.0006], ["Si", 0.1657, 0.3365, 0.9995], ["Si", 0.3315, 0.6676, 0.0003], ["Si", 0.3339, 0.1712, 0.9996], ["Si", 0.5021, 0.4995, 0.9979], ["Si", 0.662, 0.8299, 0.9995], ["Si", 0.4992, 0.0019, 0.9996], ["Si", 0.6682, 0.3378, 0.999], ["Si", 0.8336, 0.67, 0.0002], ["Si", 0.8349, 0.1659, 0.9989], ["C", 0.1664, 0.6691, 0.0149], ["C", 0.3336, 0.0035, 0.0137], ["C", 0.1667, 0.1701, 0.0138], ["C", 0.3344, 0.5009, 0.013], ["C", 0.4985, 0.8353, 0.0141], ["C", 0.5012, 0.3341, 0.0139], ["C", 0.6656, 0.6662, 0.0139], ["C", 0.8312, 0.9989, 0.0137], ["C", 0.6678, 0.1688, 0.0124], ["C", 0.8335, 0.5025, 0.014], ["C", 0.0004, 0.8364, 0.014], ["C", 0.9995, 0.3345, 0.0139], ["Si", 0.1667, 0.6672, 0.0563], ["Si", 0.3336, 0.0007, 0.0558], ["Si", 0.1669, 0.1675, 0.0559], ["Si", 0.3337, 0.5, 0.0554], ["Si", 0.4997, 0.8338, 0.0559], ["Si", 0.5003, 0.3336, 0.0557], ["Si", 0.6661, 0.6663, 0.0557], ["Si", 0.8327, 0.9996, 0.0557], ["Si", 0.6667, 0.167, 0.0553], ["Si", 0.833, 0.5003, 0.056], ["Si", 1.0, 0.8338, 0.056], ["Si", 1.0, 0.3334, 0.0559], ["C", 0.1667, 0.5, 0.07], ["C", 0.3333, 0.8333, 0.07], ["C", 0.1667, 1.0, 0.07], ["C", 0.3333, 0.3333, 0.07], ["C", 0.5, 0.6667, 0.07], ["C", 0.5, 0.1667, 0.07], ["C", 0.6667, 0.5, 0.07], ["C", 0.8333, 0.8333, 0.07], ["C", 0.6667, 1.0, 0.07], ["C", 0.8333, 0.3333, 0.07], ["C", 0.0, 0.6667, 0.07], ["C", 0.0, 0.1667, 0.07], ["Si", 0.1667, 0.5, 0.1122], ["Si", 0.3333, 0.8333, 0.1122], ["Si", 0.1667, 1.0, 0.1122], ["Si", 0.3333, 0.3333, 0.1122], ["Si", 0.5, 0.6667, 0.1122], ["Si", 0.5, 0.1667, 0.1122], ["Si", 0.6667, 0.5, 0.1122], ["Si", 0.8333, 0.8333, 0.1122], ["Si", 0.6667, 1.0, 0.1122], ["Si", 0.8333, 0.3333, 0.1122], ["Si", 0.0, 0.6667, 0.1122], ["Si", 0.0, 0.1667, 0.1122], ["C", 0.1667, 0.6667, 0.1262], ["C", 0.3333, 0.0, 0.1262], ["C", 0.1667, 0.1667, 0.1262], ["C", 0.3333, 0.5, 0.1262], ["C", 0.5, 0.8333, 0.1262], ["C", 0.5, 0.3333, 0.1262], ["C", 0.6667, 0.6667, 0.1262], ["C", 0.8333, 0.0, 0.1262], ["C", 0.6667, 0.1667, 0.1262], ["C", 0.8333, 0.5, 0.1262], ["C", 0.0, 0.8333, 0.1262], ["C", 0.0, 0.3333, 0.1262], ["Si", 0.1667, 0.6667, 0.1683], ["Si", 0.3333, 0.0, 0.1683], ["Si", 0.1667, 0.1667, 0.1683], ["Si", 0.3333, 0.5, 0.1683], ["Si", 0.5, 0.8333, 0.1683], ["Si", 0.5, 0.3333, 0.1683], ["Si", 0.6667, 0.6667, 0.1683], ["Si", 0.8333, 0.0, 0.1683], ["Si", 0.6667, 0.1667, 0.1683], ["Si", 0.8333, 0.5, 0.1683], ["Si", 0.0, 0.8333, 0.1683], ["Si", 0.0, 0.3333, 0.1683], ["C", 1.0, 0.5, 0.1822], ["C", 0.1667, 0.8333, 0.1822], ["C", 0.0, 0.0, 0.1822], ["C", 0.1667, 0.3333, 0.1822], ["C", 0.3333, 0.6667, 0.1822], ["C", 0.3333, 0.1667, 0.1822], ["C", 0.5, 0.5, 0.1822], ["C", 0.6667, 0.8333, 0.1822], ["C", 0.5, 1.0, 0.1822], ["C", 0.6667, 0.3333, 0.1822], ["C", 0.8333, 0.6667, 0.1822], ["C", 0.8333, 0.1667, 0.1822], ["Si", 1.0, 0.5, 0.2244], ["Si", 0.1667, 0.8333, 0.2244], ["Si", 0.0, 0.0, 0.2244], ["Si", 0.1667, 0.3333, 0.2244], ["Si", 0.3333, 0.6667, 0.2244], ["Si", 0.3333, 0.1667, 0.2244], ["Si", 0.5, 0.5, 0.2244], ["Si", 0.6667, 0.8333, 0.2244], ["Si", 0.5, 1.0, 0.2244], ["Si", 0.6667, 0.3333, 0.2244], ["Si", 0.8333, 0.6667, 0.2244], ["Si", 0.8333, 0.1667, 0.2244], ["C", 0.1667, 0.6667, 0.2384], ["C", 0.3333, 0.0, 0.2384], ["C", 0.1667, 0.1667, 0.2384], ["C", 0.3333, 0.5, 0.2384], ["C", 0.5, 0.8333, 0.2384], ["C", 0.5, 0.3333, 0.2384], ["C", 0.6667, 0.6667, 0.2384], ["C", 0.8333, 0.0, 0.2384], ["C", 0.6667, 0.1667, 0.2384], ["C", 0.8333, 0.5, 0.2384], ["C", 0.0, 0.8333, 0.2384], ["C", 0.0, 0.3333, 0.2384], ["H", 0.1667, 0.6667, 0.2623], ["H", 0.3333, 0.0, 0.2623], ["H", 0.1667, 0.1667, 0.2623], ["H", 0.3333, 0.5, 0.2623], ["H", 0.5, 0.8333, 0.2623], ["H", 0.5, 0.3333, 0.2623], ["H", 0.6667, 0.6667, 0.2623], ["H", 0.8333, 0.0, 0.2623], ["H", 0.6667, 0.1667, 0.2623], ["H", 0.8333, 0.5, 0.2623], ["H", 0.0, 0.8333, 0.2623], ["H", 0.0, 0.3333, 0.2623], ["Ga", 0.3165, 0.8147, 0.9449], ["Ga", 0.8362, 0.5178, 0.9385], ["O", 0.8044, 0.4618, 0.7459], ["O", 0.1361, 0.9788, 0.7034], ["O", 0.2205, 0.5353, 0.9101], ["O", 0.3053, 0.012, 0.7488], ["O", 0.4388, 0.5524, 0.8028], ["Sn", 0.4942, 0.3955, 0.8003], ["O", 0.4841, 0.9938, 0.9626], ["O", 0.9716, 0.3463, 0.7464], ["Ga", 0.1931, 0.9791, 0.8252], ["Ga", 0.182, 0.1901, 0.9381], ["O", 0.0493, 0.8969, 0.8547], ["O", 0.8903, 0.0697, 0.8526], ["O", 0.9609, 0.7984, 0.7531], ["O", 0.9925, 0.6735, 0.8096], ["O", 0.8195, 0.4874, 0.8605], ["O", 0.3211, 0.6672, 0.9643], ["O", 0.6558, 0.3332, 0.6459], ["Ga", 0.7955, 0.3206, 0.8842], ["O", 0.4643, 0.3467, 0.7545], ["Ga", 0.9883, 0.0928, 0.7778], ["O", 0.036, 0.2264, 0.9119], ["O", 0.5419, 0.6061, 0.9003], ["O", 0.8473, 0.9964, 0.7466], ["O", 0.7809, 0.7165, 0.8607], ["Ga", 0.6452, 0.5363, 0.8764], ["O", 0.2323, 0.3676, 0.8571], ["O", 0.1317, 0.6754, 0.7498], ["Ga", 0.1737, 0.6643, 0.6727], ["Ga", 0.6769, 0.6566, 0.6693], ["O", 0.8434, 0.6881, 0.6472], ["O", 0.0124, 0.5043, 0.6463], ["O", 0.8284, 0.1606, 0.6469], ["O", 0.381, 0.6563, 0.8608], ["O", 0.3231, 0.0683, 0.8576], ["Ga", 0.9587, 0.8584, 0.9359], ["O", 0.5248, 0.3935, 0.847], ["O", 0.843, 0.1665, 0.9628], ["O", 0.3388, 0.3199, 0.9132], ["Ga", 0.886, 0.9046, 0.838], ["O", 0.5366, 0.8543, 0.7731], ["O", 0.3338, 0.189, 0.963], ["O", 0.1495, 0.8202, 0.6475], ["O", 0.6574, 0.5156, 0.6995], ["Ga", 0.8538, 0.0831, 0.9279], ["O", 0.6818, 0.8426, 0.6489], ["O", 0.3018, 0.8255, 0.701], ["Ga", 0.4371, 0.0449, 0.7786], ["O", 0.1448, 0.2069, 0.7531], ["O", 0.8231, 0.3514, 0.8078], ["O", 0.1251, 0.0186, 0.9151], ["Ga", 0.6639, 0.354, 0.6851], ["O", 0.3203, 0.6785, 0.6484], ["O", 0.1121, 0.477, 0.6983], ["Sn", 0.4756, 0.0016, 0.6892], ["O", 0.1532, 0.3307, 0.9622], ["Ga", 0.0657, 0.4172, 0.9358], ["Ga", 0.0916, 0.3019, 0.7227], ["Ga", 0.0447, 0.2361, 0.8698], ["O", 0.9479, 0.3321, 0.8565], ["O", 0.9742, 0.1693, 0.6915], ["Ga", 0.5077, 0.2081, 0.8477], ["O", 0.4916, 0.8494, 0.9162], ["O", 0.8302, 0.353, 0.6944], ["O", 0.5107, 0.0097, 0.6472], ["Ga", 0.5946, 0.7267, 0.7835], ["O", 0.5182, 0.5283, 0.6479], ["O", 0.4444, 0.1866, 0.8063], ["Ga", 0.0107, 0.8384, 0.672], ["Sn", 0.9579, 0.6987, 0.8718], ["O", 0.7392, 0.1403, 0.907], ["O", 0.9416, 0.7006, 0.9149], ["O", 0.8448, 0.6763, 0.9636], ["O", 0.6247, 0.1361, 0.7618], ["O", 0.2522, 0.8345, 0.9062], ["Ga", 0.7985, 0.0044, 0.676], ["Ga", 0.8644, 0.7007, 0.7876], ["O", 0.689, 0.5299, 0.7869], ["Ga", 0.9708, 0.5041, 0.7218], ["Ga", 0.1629, 0.7039, 0.7891], ["Ga", 0.2797, 0.021, 0.8978], ["O", 0.6651, 0.4374, 0.9095], ["O", 0.5083, 0.491, 0.9622], ["Ga", 0.1616, 0.1861, 0.667], ["O", 0.1076, 0.6505, 0.8594], ["O", 0.6728, 0.3532, 0.9622], ["Ga", 0.6737, 0.9972, 0.7489], ["O", 0.0091, 0.0022, 0.6481], ["O", 0.4928, 0.1899, 0.7025], ["Ga", 0.9663, 0.3346, 0.6695], ["O", 0.465, 0.1444, 0.9119], ["O", 0.823, 0.8319, 0.6918], ["O", 0.171, 0.8373, 0.9638], ["O", 0.0604, 0.0223, 0.8073], ["Ga", 0.1519, 0.8322, 0.7268], ["O", 0.6591, 0.1799, 0.8543], ["O", 0.7785, 0.8081, 0.8032], ["Ga", 0.5602, 0.0483, 0.9229], ["Ga", 0.3443, 0.4772, 0.8934], ["Ga", 0.6499, 0.5003, 0.7415], ["Ga", 0.5031, 0.3427, 0.9371], ["Ga", 0.8329, 0.8293, 0.7323], ["O", 0.2876, 0.896, 0.8033], ["Ga", 0.2629, 0.6934, 0.8841], ["O", 0.9174, 0.4281, 0.9146], ["O", 0.848, 0.1274, 0.7935], ["O", 0.9994, 0.5057, 0.9645], ["Ga", 0.811, 0.1842, 0.829], ["Sn", 0.3032, 0.1776, 0.7275], ["O", 0.0098, 0.0132, 0.9637], ["Ga", 0.2919, 0.5316, 0.8303], ["O", 0.6527, 0.8221, 0.964], ["O", 0.6515, 0.6816, 0.7465], ["O", 0.6504, 0.9933, 0.7054], ["O", 0.3102, 0.1732, 0.6479], ["Ga", 0.8099, 0.3115, 0.7681], ["O", 0.0229, 0.6843, 0.6972], ["O", 0.1517, 0.543, 0.8089], ["O", 0.8139, 0.8988, 0.9173], ["Ga", 0.61, 0.7699, 0.9248], ["O", 0.1358, 0.3231, 0.646], ["O", 0.2553, 0.297, 0.7011], ["Ga", 0.9702, 0.4981, 0.8309]]}, "structure_after_r2scan": {"lattice_angstrom": [[9.228, 5.328, 0.0], [-9.228, 5.328, 0.0], [0.0, 0.0, 44.883]], "sites_fractional": [["Si", 0.0006, 0.4988, 0.6095], ["Si", 0.1651, 0.8293, 0.6112], ["Si", 0.0008, 0.9968, 0.6103], ["Si", 0.1628, 0.331, 0.61], ["Si", 0.3317, 0.6674, 0.6124], ["Si", 0.3313, 0.1668, 0.6118], ["Si", 0.503, 0.5025, 0.6123], ["Si", 0.669, 0.8342, 0.6116], ["Si", 0.5008, 0.9999, 0.6109], ["Si", 0.6648, 0.3325, 0.6106], ["Si", 0.8349, 0.6651, 0.6094], ["Si", 0.8312, 0.163, 0.6095], ["C", 0.1667, 0.666, 0.5963], ["C", 0.3325, 0.9989, 0.598], ["C", 0.165, 0.1651, 0.5965], ["C", 0.3331, 0.4997, 0.5984], ["C", 0.5006, 0.8323, 0.5977], ["C", 0.4982, 0.3332, 0.5973], ["C", 0.6682, 0.6675, 0.597], ["C", 0.8346, 0.9983, 0.5967], ["C", 0.6661, 0.1659, 0.5965], ["C", 0.8333, 0.4985, 0.5964], ["C", 0.001, 0.8322, 0.5965], ["C", 0.9975, 0.3311, 0.5959], ["Si", 0.1669, 0.6668, 0.5546], ["Si", 0.3332, 0.9997, 0.5552], ["Si", 0.1664, 0.1663, 0.5546], ["Si", 0.3335, 0.5001, 0.5554], ["Si", 0.5, 0.8328, 0.5552], ["Si", 0.4992, 0.3333, 0.5551], ["Si", 0.6666, 0.6667, 0.5548], ["Si", 0.8336, 0.9994, 0.5545], ["Si", 0.6664, 0.1666, 0.5545], ["Si", 0.8332, 0.4996, 0.5544], ["Si", 0.0004, 0.8332, 0.5544], ["Si", 0.9994, 0.3328, 0.5542], ["C", 0.1667, 0.5, 0.5406], ["C", 0.3333, 0.8333, 0.5406], ["C", 0.1667, 1.0, 0.5406], ["C", 0.3333, 0.3333, 0.5406], ["C", 0.5, 0.6667, 0.5406], ["C", 0.5, 0.1667, 0.5406], ["C", 0.6667, 0.5, 0.5406], ["C", 0.8333, 0.8333, 0.5406], ["C", 0.6667, 1.0, 0.5406], ["C", 0.8333, 0.3333, 0.5406], ["C", 0.0, 0.6667, 0.5406], ["C", 0.0, 0.1667, 0.5406], ["Si", 0.1667, 0.5, 0.4984], ["Si", 0.3333, 0.8333, 0.4984], ["Si", 0.1667, 1.0, 0.4984], ["Si", 0.3333, 0.3333, 0.4984], ["Si", 0.5, 0.6667, 0.4984], ["Si", 0.5, 0.1667, 0.4984], ["Si", 0.6667, 0.5, 0.4984], ["Si", 0.8333, 0.8333, 0.4984], ["Si", 0.6667, 1.0, 0.4984], ["Si", 0.8333, 0.3333, 0.4984], ["Si", 0.0, 0.6667, 0.4984], ["Si", 0.0, 0.1667, 0.4984], ["C", 0.1667, 0.6667, 0.4843], ["C", 0.3333, 0.0, 0.4843], ["C", 0.1667, 0.1667, 0.4843], ["C", 0.3333, 0.5, 0.4843], ["C", 0.5, 0.8333, 0.4843], ["C", 0.5, 0.3333, 0.4843], ["C", 0.6667, 0.6667, 0.4843], ["C", 0.8333, 0.0, 0.4843], ["C", 0.6667, 0.1667, 0.4843], ["C", 0.8333, 0.5, 0.4843], ["C", 0.0, 0.8333, 0.4843], ["C", 0.0, 0.3333, 0.4843], ["Si", 0.1667, 0.6667, 0.4423], ["Si", 0.3333, 0.0, 0.4423], ["Si", 0.1667, 0.1667, 0.4423], ["Si", 0.3333, 0.5, 0.4423], ["Si", 0.5, 0.8333, 0.4423], ["Si", 0.5, 0.3333, 0.4423], ["Si", 0.6667, 0.6667, 0.4423], ["Si", 0.8333, 0.0, 0.4423], ["Si", 0.6667, 0.1667, 0.4423], ["Si", 0.8333, 0.5, 0.4423], ["Si", 0.0, 0.8333, 0.4423], ["Si", 0.0, 0.3333, 0.4423], ["C", 1.0, 0.5, 0.4284], ["C", 0.1667, 0.8333, 0.4284], ["C", 0.0, 0.0, 0.4284], ["C", 0.1667, 0.3333, 0.4284], ["C", 0.3333, 0.6667, 0.4284], ["C", 0.3333, 0.1667, 0.4284], ["C", 0.5, 0.5, 0.4284], ["C", 0.6667, 0.8333, 0.4284], ["C", 0.5, 1.0, 0.4284], ["C", 0.6667, 0.3333, 0.4284], ["C", 0.8333, 0.6667, 0.4284], ["C", 0.8333, 0.1667, 0.4284], ["Si", 1.0, 0.5, 0.3862], ["Si", 0.1667, 0.8333, 0.3862], ["Si", 0.0, 0.0, 0.3862], ["Si", 0.1667, 0.3333, 0.3862], ["Si", 0.3333, 0.6667, 0.3862], ["Si", 0.3333, 0.1667, 0.3862], ["Si", 0.5, 0.5, 0.3862], ["Si", 0.6667, 0.8333, 0.3862], ["Si", 0.5, 1.0, 0.3862], ["Si", 0.6667, 0.3333, 0.3862], ["Si", 0.8333, 0.6667, 0.3862], ["Si", 0.8333, 0.1667, 0.3862], ["C", 0.1667, 0.6667, 0.3721], ["C", 0.3333, 0.0, 0.3721], ["C", 0.1667, 0.1667, 0.3721], ["C", 0.3333, 0.5, 0.3721], ["C", 0.5, 0.8333, 0.3721], ["C", 0.5, 0.3333, 0.3721], ["C", 0.6667, 0.6667, 0.3721], ["C", 0.8333, 0.0, 0.3721], ["C", 0.6667, 0.1667, 0.3721], ["C", 0.8333, 0.5, 0.3721], ["C", 0.0, 0.8333, 0.3721], ["C", 0.0, 0.3333, 0.3721], ["H", 0.1667, 0.6667, 0.3483], ["H", 0.3333, 0.0, 0.3483], ["H", 0.1667, 0.1667, 0.3483], ["H", 0.3333, 0.5, 0.3483], ["H", 0.5, 0.8333, 0.3483], ["H", 0.5, 0.3333, 0.3483], ["H", 0.6667, 0.6667, 0.3483], ["H", 0.8333, 0.0, 0.3483], ["H", 0.6667, 0.1667, 0.3483], ["H", 0.8333, 0.5, 0.3483], ["H", 0.0, 0.8333, 0.3483], ["H", 0.0, 0.3333, 0.3483], ["Si", 0.0007, 0.5005, 0.0011], ["Si", 0.162, 0.8332, 0.0012], ["Si", 0.9999, 0.0012, 0.0006], ["Si", 0.1667, 0.3332, 0.9999], ["Si", 0.3304, 0.6654, 0.0004], ["Si", 0.3358, 0.1698, 0.0001], ["Si", 0.5021, 0.5013, 0.9989], ["Si", 0.6639, 0.832, 0.9988], ["Si", 0.4978, 0.9975, 0.9978], ["Si", 0.6677, 0.3356, 0.0], ["Si", 0.8329, 0.6668, 0.0004], ["Si", 0.8373, 0.166, 0.9989], ["C", 0.1654, 0.6677, 0.0147], ["C", 0.3337, 0.0007, 0.013], ["C", 0.1675, 0.1673, 0.0138], ["C", 0.3338, 0.4998, 0.0131], ["C", 0.4987, 0.8336, 0.0133], ["C", 0.5013, 0.3344, 0.0141], ["C", 0.6663, 0.6674, 0.0135], ["C", 0.832, 0.9985, 0.0136], ["C", 0.6666, 0.1653, 0.0115], ["C", 0.8337, 0.5004, 0.0142], ["C", 0.9979, 0.8345, 0.0144], ["C", 0.001, 0.3336, 0.014], ["Si", 0.1664, 0.6668, 0.0564], ["Si", 0.334, 0.0002, 0.0557], ["Si", 0.1668, 0.1669, 0.056], ["Si", 0.3335, 0.4999, 0.0557], ["Si", 0.4999, 0.8337, 0.0556], ["Si", 0.5003, 0.3337, 0.056], ["Si", 0.6664, 0.6668, 0.0557], ["Si", 0.8328, 0.9994, 0.0558], ["Si", 0.6662, 0.1657, 0.0552], ["Si", 0.8332, 0.5, 0.0562], ["Si", 0.9993, 0.8335, 0.0564], ["Si", 0.0002, 0.3332, 0.056], ["C", 0.1667, 0.5, 0.07], ["C", 0.3333, 0.8333, 0.07], ["C", 0.1667, 1.0, 0.07], ["C", 0.3333, 0.3333, 0.07], ["C", 0.5, 0.6667, 0.07], ["C", 0.5, 0.1667, 0.07], ["C", 0.6667, 0.5, 0.07], ["C", 0.8333, 0.8333, 0.07], ["C", 0.6667, 1.0, 0.07], ["C", 0.8333, 0.3333, 0.07], ["C", 0.0, 0.6667, 0.07], ["C", 0.0, 0.1667, 0.07], ["Si", 0.1667, 0.5, 0.1122], ["Si", 0.3333, 0.8333, 0.1122], ["Si", 0.1667, 1.0, 0.1122], ["Si", 0.3333, 0.3333, 0.1122], ["Si", 0.5, 0.6667, 0.1122], ["Si", 0.5, 0.1667, 0.1122], ["Si", 0.6667, 0.5, 0.1122], ["Si", 0.8333, 0.8333, 0.1122], ["Si", 0.6667, 1.0, 0.1122], ["Si", 0.8333, 0.3333, 0.1122], ["Si", 0.0, 0.6667, 0.1122], ["Si", 0.0, 0.1667, 0.1122], ["C", 0.1667, 0.6667, 0.1262], ["C", 0.3333, 0.0, 0.1262], ["C", 0.1667, 0.1667, 0.1262], ["C", 0.3333, 0.5, 0.1262], ["C", 0.5, 0.8333, 0.1262], ["C", 0.5, 0.3333, 0.1262], ["C", 0.6667, 0.6667, 0.1262], ["C", 0.8333, 0.0, 0.1262], ["C", 0.6667, 0.1667, 0.1262], ["C", 0.8333, 0.5, 0.1262], ["C", 0.0, 0.8333, 0.1262], ["C", 0.0, 0.3333, 0.1262], ["Si", 0.1667, 0.6667, 0.1683], ["Si", 0.3333, 0.0, 0.1683], ["Si", 0.1667, 0.1667, 0.1683], ["Si", 0.3333, 0.5, 0.1683], ["Si", 0.5, 0.8333, 0.1683], ["Si", 0.5, 0.3333, 0.1683], ["Si", 0.6667, 0.6667, 0.1683], ["Si", 0.8333, 0.0, 0.1683], ["Si", 0.6667, 0.1667, 0.1683], ["Si", 0.8333, 0.5, 0.1683], ["Si", 0.0, 0.8333, 0.1683], ["Si", 0.0, 0.3333, 0.1683], ["C", 1.0, 0.5, 0.1822], ["C", 0.1667, 0.8333, 0.1822], ["C", 0.0, 0.0, 0.1822], ["C", 0.1667, 0.3333, 0.1822], ["C", 0.3333, 0.6667, 0.1822], ["C", 0.3333, 0.1667, 0.1822], ["C", 0.5, 0.5, 0.1822], ["C", 0.6667, 0.8333, 0.1822], ["C", 0.5, 1.0, 0.1822], ["C", 0.6667, 0.3333, 0.1822], ["C", 0.8333, 0.6667, 0.1822], ["C", 0.8333, 0.1667, 0.1822], ["Si", 1.0, 0.5, 0.2244], ["Si", 0.1667, 0.8333, 0.2244], ["Si", 0.0, 0.0, 0.2244], ["Si", 0.1667, 0.3333, 0.2244], ["Si", 0.3333, 0.6667, 0.2244], ["Si", 0.3333, 0.1667, 0.2244], ["Si", 0.5, 0.5, 0.2244], ["Si", 0.6667, 0.8333, 0.2244], ["Si", 0.5, 1.0, 0.2244], ["Si", 0.6667, 0.3333, 0.2244], ["Si", 0.8333, 0.6667, 0.2244], ["Si", 0.8333, 0.1667, 0.2244], ["C", 0.1667, 0.6667, 0.2384], ["C", 0.3333, 0.0, 0.2384], ["C", 0.1667, 0.1667, 0.2384], ["C", 0.3333, 0.5, 0.2384], ["C", 0.5, 0.8333, 0.2384], ["C", 0.5, 0.3333, 0.2384], ["C", 0.6667, 0.6667, 0.2384], ["C", 0.8333, 0.0, 0.2384], ["C", 0.6667, 0.1667, 0.2384], ["C", 0.8333, 0.5, 0.2384], ["C", 0.0, 0.8333, 0.2384], ["C", 0.0, 0.3333, 0.2384], ["H", 0.1667, 0.6667, 0.2623], ["H", 0.3333, 0.0, 0.2623], ["H", 0.1667, 0.1667, 0.2623], ["H", 0.3333, 0.5, 0.2623], ["H", 0.5, 0.8333, 0.2623], ["H", 0.5, 0.3333, 0.2623], ["H", 0.6667, 0.6667, 0.2623], ["H", 0.8333, 0.0, 0.2623], ["H", 0.6667, 0.1667, 0.2623], ["H", 0.8333, 0.5, 0.2623], ["H", 0.0, 0.8333, 0.2623], ["H", 0.0, 0.3333, 0.2623], ["Ga", 0.2948, 0.8048, 0.9472], ["Ga", 0.8378, 0.4929, 0.9392], ["O", 0.8052, 0.4174, 0.7473], ["O", 0.1348, 0.9462, 0.7053], ["O", 0.2208, 0.5055, 0.9111], ["O", 0.3061, 0.9758, 0.7506], ["O", 0.4428, 0.5043, 0.8045], ["Sn", 0.505, 0.3509, 0.8034], ["O", 0.4746, 0.9793, 0.9596], ["O", 0.979, 0.3128, 0.7461], ["Ga", 0.1846, 0.9193, 0.8253], ["Ga", 0.1856, 0.1715, 0.9383], ["O", 0.0521, 0.8532, 0.8572], ["O", 0.8997, 0.0292, 0.8528], ["O", 0.9573, 0.7602, 0.7541], ["O", 0.0024, 0.6404, 0.8106], ["O", 0.8345, 0.4464, 0.8614], ["O", 0.316, 0.6637, 0.9642], ["O", 0.6656, 0.3435, 0.6461], ["Ga", 0.8086, 0.2751, 0.8847], ["O", 0.4633, 0.3014, 0.7567], ["Ga", 0.9791, 0.0319, 0.7784], ["O", 0.0379, 0.191, 0.9135], ["O", 0.5447, 0.5768, 0.9014], ["O", 0.8379, 0.9481, 0.7467], ["O", 0.787, 0.6727, 0.8614], ["Ga", 0.6425, 0.5039, 0.8777], ["O", 0.2353, 0.3252, 0.8579], ["O", 0.1278, 0.6371, 0.7502], ["Ga", 0.1674, 0.6385, 0.6727], ["Ga", 0.6813, 0.6048, 0.671], ["O", 0.8454, 0.67, 0.6465], ["O", 0.012, 0.4926, 0.646], ["O", 0.8337, 0.1552, 0.6465], ["O", 0.3822, 0.6105, 0.8618], ["O", 0.3147, 0.0341, 0.8546], ["Ga", 0.9712, 0.8343, 0.9378], ["O", 0.5332, 0.3521, 0.8497], ["O", 0.8581, 0.1682, 0.963], ["O", 0.3464, 0.2997, 0.9138], ["Ga", 0.8873, 0.8588, 0.8399], ["O", 0.5333, 0.8036, 0.7722], ["O", 0.3429, 0.1871, 0.9632], ["O", 0.1498, 0.8114, 0.6481], ["O", 0.6518, 0.4669, 0.701], ["Ga", 0.8571, 0.0467, 0.9332], ["O", 0.684, 0.8434, 0.6482], ["O", 0.2968, 0.7908, 0.7023], ["Ga", 0.4423, 0.0112, 0.7798], ["O", 0.1353, 0.1496, 0.7541], ["O", 0.8415, 0.3171, 0.8082], ["O", 0.1362, 0.9968, 0.9164], ["Ga", 0.657, 0.3066, 0.6848], ["O", 0.3243, 0.6791, 0.6484], ["O", 0.1118, 0.4604, 0.6969], ["Sn", 0.4681, 0.9575, 0.6875], ["O", 0.1597, 0.322, 0.9627], ["Ga", 0.0633, 0.3926, 0.9372], ["Ga", 0.0804, 0.2452, 0.7249], ["Ga", 0.0502, 0.1911, 0.8718], ["O", 0.9604, 0.2924, 0.8576], ["O", 0.9722, 0.141, 0.6913], ["Ga", 0.5125, 0.1623, 0.854], ["O", 0.4922, 0.8091, 0.911], ["O", 0.8285, 0.3186, 0.6945], ["O", 0.5186, 0.0166, 0.6471], ["Ga", 0.5933, 0.6796, 0.7841], ["O", 0.5193, 0.5212, 0.6486], ["O", 0.4751, 0.1526, 0.8086], ["Ga", 0.0064, 0.8163, 0.6723], ["Sn", 0.9645, 0.6543, 0.8741], ["O", 0.7448, 0.098, 0.9086], ["O", 0.9534, 0.6717, 0.9169], ["O", 0.8437, 0.6677, 0.9638], ["O", 0.6295, 0.0919, 0.7627], ["O", 0.2557, 0.8125, 0.9071], ["Ga", 0.8012, 0.9919, 0.6733], ["Ga", 0.868, 0.6616, 0.7889], ["O", 0.6951, 0.4885, 0.7886], ["Ga", 0.97, 0.4698, 0.722], ["Ga", 0.169, 0.6634, 0.7891], ["Ga", 0.2753, 0.9917, 0.8947], ["O", 0.6671, 0.4189, 0.9116], ["O", 0.5107, 0.5026, 0.9626], ["Ga", 0.1633, 0.1728, 0.6664], ["O", 0.1252, 0.6223, 0.8614], ["O", 0.6699, 0.3505, 0.9633], ["Ga", 0.6629, 0.9473, 0.7472], ["O", 0.0078, 0.99, 0.6485], ["O", 0.4857, 0.1465, 0.7023], ["Ga", 0.9732, 0.3219, 0.6687], ["O", 0.4775, 0.1042, 0.8996], ["O", 0.8176, 0.7862, 0.6918], ["O", 0.1528, 0.8316, 0.9644], ["O", 0.0512, 0.9593, 0.8074], ["Ga", 0.1458, 0.7958, 0.7279], ["O", 0.6727, 0.1406, 0.8545], ["O", 0.7747, 0.7637, 0.8047], ["Ga", 0.5554, 0.0041, 0.9184], ["Ga", 0.3451, 0.4513, 0.8931], ["Ga", 0.6489, 0.4521, 0.7431], ["Ga", 0.5105, 0.3565, 0.9398], ["Ga", 0.8252, 0.7815, 0.732], ["O", 0.2936, 0.8541, 0.8035], ["Ga", 0.2873, 0.6744, 0.8872], ["O", 0.9124, 0.3915, 0.9158], ["O", 0.8594, 0.0924, 0.7939], ["O", 0.9983, 0.4964, 0.9643], ["Ga", 0.8232, 0.1479, 0.8295], ["Sn", 0.3004, 0.1365, 0.7282], ["O", 0.0087, 0.0055, 0.9631], ["Ga", 0.2945, 0.4865, 0.8311], ["O", 0.6612, 0.8383, 0.9625], ["O", 0.6498, 0.6323, 0.7476], ["O", 0.646, 0.9586, 0.7044], ["O", 0.3137, 0.1662, 0.6479], ["Ga", 0.817, 0.2674, 0.769], ["O", 0.0169, 0.6569, 0.6978], ["O", 0.1595, 0.5061, 0.8097], ["O", 0.8219, 0.8658, 0.9183], ["Ga", 0.6174, 0.7439, 0.9251], ["O", 0.1377, 0.3126, 0.6466], ["O", 0.2486, 0.2608, 0.7034], ["Ga", 0.9828, 0.463, 0.8325]]}, "definitions": "The barrier for holes is the channel's valence edge less the insulator's, and that for electrons is the insulator's conduction edge less the channel's. By our own rule, the glass's valence edge passes over one filled level for every 20 anions, which in oxides usually puts it 0.2 to 0.7 eV under the highest, and with nitrogen can put it further. Its conduction edge passes over up to as many empty levels that are spread over fewer than ten atoms.", "run_times": ["r²SCAN and HSE06 on the channel's crystal (8 atoms): 8 s on 16 vCPUs (Intel Xeon).", "melt, quench and vibrations of the glass with PET-MAD, 6 runs (125 atoms): 1,411 to 2,891 s each on 4 vCPUs (AMD EPYC, Intel Xeon).", "r²SCAN relaxation of the glass in the DFT code, 6 runs (125 atoms): 175 to 700 s each on 16 vCPUs (Intel Xeon).", "levels of the glass in the DFT code, once with HSE06 and twice with dielectric-dependent PBE0, 6 runs (125 atoms): 685 to 1,066 s each on 16 vCPUs (Intel Xeon).", "melt and quench of the insulator on the channel with PET-MAD, 10 runs (292 atoms): 824 to 1,701 s each on 16 vCPUs (AMD EPYC, Intel Xeon).", "r²SCAN relaxation of the stack in the DFT code, 10 runs (388 atoms): 223 to 685 s each on 16 vCPUs (Intel Xeon)."]}